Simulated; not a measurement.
{"title": "Selective deposition: binding and first reactions of RuO₄ [ruthenium tetroxide] on 4H-SiC(0001), with one H on each top Si atom", "notation": "A star marks what is bound to the surface. ·H marks a molecule or ligand that has taken up a hydrogen.", "series": [{"series": "Selective deposition: RuO₄ [ruthenium tetroxide] on each surface", "what_changes": "the surface"}, {"series": "Selective deposition: each precursor on 4H-SiC(0001), with one H on each top Si atom", "what_changes": "the precursor"}], "method": {"slab": "The slab was cut from the bulk crystal, with 4 bilayers and an H-capped back. The lowest bilayer and its H are held. For this record DFT relaxed all but the 36 held atoms of the slab's 120 (Si₄₈C₄₈H₂₄), in a periodic cell of 10.65 by 10.65 Å at 120° (0.98 nm²) that is 27.5 Å high.", "dft": "Plane-wave PAW DFT, with a cutoff of 540 eV (around which the plane waves fade out), the Γ point alone, Gaussian smearing of 0.01 eV and a dipole correction. Each gas is one molecule in a box, at the same cutoff. Structures were converged on r²SCAN+rVV10's own forces, to 0.03 eV/Å unless a doubt says otherwise, by our optimiser, in which a learned potential only chooses the next point. Each energy is then a single point with a search for lower electronic states, magnetic ones included. The values in HSE06-D3(BJ), optB88-vdW and rev-vdW-DF2 are such single points on r²SCAN+rVV10's structures, and not those methods' own minima or saddles. ωB97M-V was run only where r²SCAN+rVV10 gives the slab a gap of over 1.2 eV in all the states concerned.", "search_for_poses": "Poses of the whole molecule were proposed by the learned potential PET-MAD-S 1.6.0 and another learned potential, from 208 starts and by brief heating. DFT relaxed 7 of the lowest. The bound state is the lowest that stayed whole, of those and of the reactions' own starts, and a lower one may exist.", "search_for_reactions": "The sorts of reaction were chosen by rule, from the molecule's groups and the face's sites. Each was searched with the potential PET-MAD (PET-MAD-S 1.6, learned from r²SCAN without spin), with D3(BJ) added, from many docked starts at a few sites of each kind and from the lowest poses, by climbing from half-made bonds and by driving them. A second search with a learned potential proposed further paths. DFT followed the likeliest paths of the likeliest sorts, going by their tops and by how firmly their products are held. A product is its own path's, and a lower one may lie at another site. A saddle has a negative curvature in DFT, and was followed down on both sides. No barrier was searched for between the gas, the bound state and a path's own start. A lower path, or another reaction altogether, may exist.", "warnings": "The optimiser's points go through the program's interface for dynamics, which can warn of a trajectory's energy whenever the search jumps to an unrelated structure. A real change of electronic state at a given structure shows against its single point, and is then listed as a doubt.", "states": "All of these are r²SCAN+rVV10's, unless a key names another method. An atom's number is its place in the cell, and a bonded neighbour is any atom within about 1.3 times the sum of the covalent radii, which at a saddle can be a mere contact. Energies count from the surface before the step, with any arriving gas far away. An imaginary wavenumber is from DFT's curvature along a direction that the optimiser's model gave, so its size is a lower limit. A slab's gap and edges are those of the whole thin slab at its k-points, surface states and underside included, so they aren't the material's own. Where a molecule has no bound empty level, its LUMO is a state of its box. The dipole is the whole cell's, and is positive where its positive end is on top. Lists of vibrations hold the other atoms still, and so can give a smaller imaginary one. Positions are those of the molecule and the atoms that hold it, with the vacuum along +z."}, "known_errors": ["This method's transition states missed our check against measurements: r²SCAN+rVV10 put 18 of 19, mostly of small molecules on silicon and metals, lower against the gas than experiments do, and was off by 0.38 eV on average (76% of their mean size, or 3.7 decades in a rate at 250 °C), and rev-vdW-DF2 by 0.30 eV (59%). A second check judged r²SCAN+rVV10's mean errors by pass marks that we fixed beforehand. Its measurements are mostly of small molecules, and its desorptions mostly of weakly bound ones, near 200 K. The 55 free-energy barriers to desorption from metals were 22% off, mostly too high, which passes, but is no better than guessing one value for all (rev-vdW-DF2 was 30% off, mostly too low, and misses). Without Au and Ag r²SCAN+rVV10's error is 32%, which would miss. The 31 on bare oxides and graphite were 18% off, which passes (rev-vdW-DF2 was 29% off, and misses). The 20 prefactors of desorption were 1.5 decades off, mostly too high, which only just passes, but is no better than guessing one value for all. The 16 free-energy barriers to a first reaction on metals were 26% off, mostly too low, which misses (rev-vdW-DF2 was 26% off, mostly too low, and misses). The 14 free-energy barriers to a layer's decomposition on metals were 51% off, mostly too high, which misses, and is no better than guessing one value for all (rev-vdW-DF2 was 50% off, and misses). The worst was four times too high, in a perfect layer that left its fragments no free site, and 3 more layers gave no value. The 10 chances that a precursor reacts at a collision were 4.2 decades off, too high in 8, which misses, and is no better than guessing one value for all (rev-vdW-DF2 was 4.0 decades off, too high in 8, and misses). About half of those references are our estimates from the dose that saturates a face, whereas the calculation is for its best site. The 12 chances that H₂ or CH₄ reacts at a collision with a metal were 1.6 decades off, too high in 12, which passes (rev-vdW-DF2 was 1.0 decades off, too high in 10, and passes). The 43 full layers' densities were 27% off, which misses. On metals the outcome was right for 42 of 43 molecules that react on heating, and 18 of 27 that leave whole, which misses. Another 5 of its slowest cases hadn't ended. No rate was checked for a precursor of Mo, Ru or Hf, on a native oxide, or for any precursor on a layer.", "In r²SCAN+rVV10, 39 bound states moved by 0.02 eV on average (1% of the binding), and by 0.2 eV at most. The tops of 34 fastest reactions moved by 0.11 eV (11% of the barrier): four were lower by 0.1 to 0.5 eV, and three were higher, the worst by 0.8 and 1.2 eV. Once a slower reaction's top fell by 0.5 eV, which made it the fastest. Both searches share their potentials and their rules for sites, so they can miss the same path.", "Outside the rates, energies are electronic ones, extrapolated to no smearing, with no zero-point, thermal or entropy terms and no spin–orbit coupling. They hold for this slab and coverage, and the slab's size wasn't varied for this case.", "The face is one ideal slab, without steps, defects or impurities other than any that its description names, and it carries one such molecule in each cell.", "These are calculated steps on ideal slabs, and no forecast of whether or where a film grows, even where the methods agree. A rule that we built on such steps called 22 of 50 published cases of selective deposition rightly (44%), where always saying “no selectivity” gets 25."], "binding": {"value": {"quantity": "adsorption energy, which is negative where it binds. With its sign turned it's the barrier to desorption, if none lies in the way of adsorption", "eV": {"r²SCAN+rVV10": -0.28, "HSE06-D3(BJ)": -0.4, "optB88-vdW": -0.33, "rev-vdW-DF2": -0.24}, "agreement": "The slab's 4 methods with dispersion agree on the sign, and span 0.16 eV, or 57% of r²SCAN+rVV10's value."}, "relaxed_poses_above_the_lowest_in_r²SCAN+rVV10_eV": "0.00 (it reacted), 0.72 (it reacted), 1.80 (it reacted), 1.80 (it reacted), 4.54, 4.55, 4.55. These are the relaxations' own energies, before any search for a lower magnetic state.", "held_by": "no bond or hydrogen bond, going by distances", "shortest_distances_Å": {"its Ru to the face's H": 3.23}, "states": {"the surface alone": {"bonded_neighbours_Å": {"H116": "Si92 1.49", "H119": "Si95 1.49"}, "bader_charges_e": {"H116": -0.69, "H119": -0.69}, "gap_eV": {"r²SCAN+rVV10": 2.84, "HSE06-D3(BJ)": 3.43}, "band_edges_from_the_vacuum_eV": {"r²SCAN+rVV10": {"highest_filled": -6.14, "lowest_empty": -3.3}, "HSE06-D3(BJ)": {"highest_filled": -6.51, "lowest_empty": -3.08}}, "dipole_e_Å": -1.05}, "the free molecule": {"bonded_neighbours_Å": {"Ru121": "O125 1.68, O122 1.68, O124 1.68, O123 1.68"}, "bader_charges_e": {"Ru121": 2.42}, "homo_lumo_gap_eV": {"r²SCAN+rVV10": 3.5, "HSE06-D3(BJ)": 4.49}}, "the bound molecule": {"bonded_neighbours_Å": {"H116": "Si92 1.49", "H119": "Si95 1.49", "Ru121": "O125 1.68, O124 1.68, O123 1.68, O122 1.68"}, "bader_charges_e": {"H116": -0.69, "H119": -0.68, "Ru121": 2.41, "sum over the atoms from the gas": -0.05}, "gap_eV": {"r²SCAN+rVV10": 0.48, "HSE06-D3(BJ)": 1.01}, "dipole_e_Å": -1.08}}, "vibrations": {"method": "r²SCAN+rVV10, harmonic, with imaginary wavenumbers written as negative", "moving_atoms": "O4Ru", "zero_point_energy_less_the_reactants_eV": 0.01, "wavenumbers_per_cm": [987, 977, 977, 958, 361, 360, 349, 334, 334, 48, 47, 42, 35, 17, 17]}, "positions_Å": "Si92 2.66 7.69 15.27; Si95 5.33 6.15 15.27; H116 2.65 7.69 16.76; H119 5.34 6.14 16.76; Ru121 4.43 7.67 19.46; O122 3.63 6.32 18.85; O123 6.02 7.66 18.90; O124 3.66 9.06 18.91; O125 4.42 7.63 21.14"}, "reactions": [{"sort": "addition of the face's Si–H to its oxo ligand", "equation": "Si–H* + RuO₄ → Si–(RuO₄·H)*", "reacting_bonds": {"where_the_path's_search_began": "at a SiH bonded to three C, with that group's own hydrogen", "bonds_to_form": ["H109–O124", "O122–Si85"], "bonds_to_break": ["Si85–H109"]}, "outcome": "One saddle was found on the path.", "clusters": "A value “on a cluster” is the slab's in HSE06-D3(BJ), plus the named method's less HSE06-D3(BJ)'s on C3H10O4RuSi, which is cut from each structure around the reacting atoms, with H on its 9 cut bonds. A gas is its own cluster. Those runs are the DFT code's, all-electron and scalar-relativistic, with the functionals in x2c-TZVPPall with added diffuse functions, and with no counterpoise correction. CCSD(T) is on restricted Hartree–Fock orbitals, with a frozen core and frozen natural orbitals, in x2c-TZVPPall, and MP2 adds the step to x2c-QZVPPall with diffuse functions, without extrapolating. Whatever the cluster leaves out, such as most of a molecule's binding by dispersion, stays the hybrid's. As a test of the cut, the change from r²SCAN+rVV10 to HSE06-D3(BJ) in the barrier differs by 0.03 eV between cluster and slab, or 7% of that value.", "values": [{"quantity": "barrier, from the bound molecule to the highest saddle", "eV": {"r²SCAN+rVV10": 0.5, "HSE06-D3(BJ)": 0.46, "optB88-vdW": 0.49, "rev-vdW-DF2": 0.45}, "agreement": "The slab's 4 methods with dispersion span 0.05 eV, or 10% of r²SCAN+rVV10's value."}, {"quantity": "energy of the highest saddle, from the reactants apart", "eV": {"r²SCAN+rVV10": 0.22, "HSE06-D3(BJ)": 0.06, "optB88-vdW": 0.16, "rev-vdW-DF2": 0.22, "ωB97M-V on a cluster": 0.23}, "agreement": "The slab's 4 methods with dispersion agree on the sign, and span 0.16 eV, or 73% of r²SCAN+rVV10's value."}, {"quantity": "reaction energy with all the products on the surface, from the reactants apart", "eV": {"r²SCAN+rVV10": -3.0, "HSE06-D3(BJ)": -3.86, "optB88-vdW": -2.68, "rev-vdW-DF2": -2.55, "ωB97M-V on a cluster": -4.43}, "agreement": "The slab's 4 methods with dispersion agree on the sign, and span 1.31 eV, or 44% of r²SCAN+rVV10's value."}], "notes": ["In the potential, 1 of the 13 paths that were found reached the product with no saddle.", "CCSD(T) on a cluster gave no energy for the arriving gas and the saddle. Its T₁ diagnostic of 0.031 is too large for one reference to be trusted."], "states": [{"state": "the path's start", "is": "a minimum", "energy_eV": -0.23, "lengths_Å": {"H109–O124": 2.49, "O122–Si85": 3.84, "Si85–H109": 1.49}, "bonded_neighbours_Å": {"Si85": "H109 1.49, C73 1.88, C82 1.88, C83 1.88", "H109": "Si85 1.49", "O122": "Ru121 1.68", "O124": "Ru121 1.68"}, "bader_charges_e": {"Si85": 2.87, "H109": -0.67, "O122": -0.62, "O124": -0.62, "sum over the atoms from the gas": -0.05}, "gap_eV": {"r²SCAN+rVV10": 0.47, "HSE06-D3(BJ)": 1.0}, "dipole_e_Å": -1.08}, {"state": "the saddle", "is": "a saddle", "energy_eV": 0.22, "lengths_Å": {"H109–O124": 1.47, "O122–Si85": 2.76, "Si85–H109": 1.62}, "angles_deg": {"Si85–H109–O124": 172, "H109–Si85–O122": 46}, "imaginary_wavenumber_per_cm": 537, "bonded_neighbours_Å": {"Si85": "H109 1.62, C83 1.87, C73 1.87, C82 1.88", "H109": "Si85 1.62", "O122": "Ru121 1.72", "O124": "Ru121 1.73"}, "bader_charges_e": {"Si85": 2.75, "H109": -0.33, "O122": -0.71, "O124": -0.67, "sum over the atoms from the gas": -0.38}, "gap_eV": {"r²SCAN+rVV10": 1.01, "HSE06-D3(BJ)": 1.73}, "dipole_e_Å": -1.28}, {"state": "the path's end", "is": "a minimum", "energy_eV": -3.0, "lengths_Å": {"H109–O124": 0.98, "O122–Si85": 1.65, "Si85–H109": 3.55}, "bonded_neighbours_Å": {"Si85": "O122 1.65, C83 1.87, C73 1.87, C82 1.87", "H109": "O124 0.98", "O122": "Si85 1.65, Ru121 1.90", "O124": "H109 0.98, Ru121 1.86"}, "bader_charges_e": {"Si85": 3.02, "H109": 0.58, "O122": -1.33, "O124": -0.91, "sum over the atoms from the gas": -1.45}, "gap_eV": {"r²SCAN+rVV10": 1.09, "HSE06-D3(BJ)": 1.83}, "dipole_e_Å": -1.27}], "vibrations_at_its_top": {"method": "r²SCAN+rVV10, harmonic, with imaginary wavenumbers written as negative", "moving_atoms": "HO4Ru", "zero_point_energy_less_the_reactants_eV": -0.06, "wavenumbers_per_cm": [1365, 978, 971, 930, 899, 815, 622, 363, 326, 317, 310, 181, 122, 86, 47, 32, 12, -513]}, "positions_Å": {"the saddle": "C73 -0.89 4.62 14.69; C82 -3.56 3.06 14.64; C83 -3.55 6.15 14.69; Si85 -2.67 4.60 15.26; H109 -2.90 4.22 16.82; Ru121 -2.50 4.99 19.06; O122 -1.97 5.80 17.65; O123 -3.64 5.91 19.89; O124 -3.25 3.72 18.16; O125 -1.19 4.43 19.97", "the path's end": "C73 -0.89 4.61 14.67; C82 -3.55 3.07 14.65; C83 -3.55 6.15 14.67; Si85 -2.67 4.61 15.27; H109 -3.50 3.14 18.39; Ru121 -2.37 5.15 18.60; O122 -2.77 4.42 16.90; O123 -3.34 6.47 18.94; O124 -3.24 3.62 19.19; O125 -0.74 5.01 18.95"}}, {"sort": "a reaction in which its Ru–O bond parts", "equation": "RuO₄ → RuO₃(H)* + O(H)*, with what it took from the face in brackets", "reacting_bonds": {"where_the_path's_search_began": "as in a pose that reacted while it was relaxed", "bonds_to_form": ["O122–Si86", "O123–Si93", "O125–H110", "O123–H117"], "bonds_to_break": ["Ru121–O123"], "bonds_free_to_break_or_stay": ["Si86–H110", "Si93–H117"]}, "outcome": "Two saddles were found on the path.", "doubts": ["Some of these results are doubtful; see the notes after them."], "clusters": "A value “on a cluster” is the slab's in HSE06-D3(BJ), plus the named method's less HSE06-D3(BJ)'s on C5H16O4RuSi3, which is cut from each structure around the reacting atoms, with H on its 13 cut bonds. A gas is its own cluster. Those runs are the DFT code's, all-electron and scalar-relativistic, with the functionals in x2c-TZVPPall with added diffuse functions, and with no counterpoise correction. Whatever the cluster leaves out, such as most of a molecule's binding by dispersion, stays the hybrid's. As a test of the cut, the change from r²SCAN+rVV10 to HSE06-D3(BJ) in the barrier differs by 0.03 eV between cluster and slab, or 2% of that value.", "values": [{"quantity": "barrier, from the bound molecule to the highest saddle", "eV": {"r²SCAN+rVV10": 0.5, "HSE06-D3(BJ)": 0.45, "optB88-vdW": 0.49, "rev-vdW-DF2": 0.45}, "agreement": "The slab's 4 methods with dispersion span 0.05 eV, or 10% of r²SCAN+rVV10's value."}, {"quantity": "energy of the highest saddle, from the reactants apart", "eV": {"r²SCAN+rVV10": 0.22, "HSE06-D3(BJ)": 0.06, "optB88-vdW": 0.16, "rev-vdW-DF2": 0.22, "ωB97M-V on a cluster": 0.25}, "agreement": "The slab's 4 methods with dispersion agree on the sign, and span 0.16 eV, or 73% of r²SCAN+rVV10's value."}, {"quantity": "largest rise to a saddle on the path itself, between the two states that give it in r²SCAN+rVV10", "definition": "The energy of saddle 2 less that of intermediate 2. It's the path's largest rise from a minimum to a later saddle.", "eV": {"r²SCAN+rVV10": 1.8, "HSE06-D3(BJ)": 1.85, "optB88-vdW": 1.78, "rev-vdW-DF2": 1.66, "ωB97M-V on a cluster": 2.03}, "agreement": "The slab's 4 methods with dispersion span 0.19 eV, or 11% of r²SCAN+rVV10's value."}, {"quantity": "reaction energy with all the products on the surface, from the reactants apart", "eV": {"r²SCAN+rVV10": -4.87, "HSE06-D3(BJ)": -6.2, "optB88-vdW": -4.28, "rev-vdW-DF2": -4.13, "ωB97M-V on a cluster": -7.24}, "agreement": "The slab's 4 methods with dispersion agree on the sign, and span 2.07 eV, or 43% of r²SCAN+rVV10's value."}], "notes": ["Where two minima follow each other on the path, the saddle between them wasn't located. They can differ in conformation or in bonding."], "states": [{"state": "saddle 1", "is": "a saddle", "energy_eV": 0.22, "lengths_Å": {"O122–Si86": 3.12, "O123–Si93": 3.09, "O125–H110": 3.72, "O123–H117": 1.48, "Ru121–O123": 1.73, "Si86–H110": 1.48, "Si93–H117": 1.61}, "angles_deg": {"H110–Si86–O122": 46, "Ru121–O123–Si93": 101, "H117–Si93–O123": 4, "Si86–H110–O125": 144, "Ru121–O123–H117": 97, "Si93–H117–O123": 172}, "imaginary_wavenumber_per_cm": 519, "bonded_neighbours_Å": {"Si86": "H110 1.48, C83 1.88, C75 1.88, C74 1.89", "Si93": "H117 1.61, C74 1.87, C78 1.87, C81 1.88", "H110": "Si86 1.48", "H117": "Si93 1.61", "Ru121": "O125 1.68, O124 1.68, O122 1.72, O123 1.73", "O122": "Ru121 1.72", "O123": "Ru121 1.73", "O125": "Ru121 1.68"}, "bader_charges_e": {"Si86": 2.87, "Si93": 2.76, "H110": -0.68, "H117": -0.33, "Ru121": 2.3, "O122": -0.71, "O123": -0.67, "O125": -0.65, "sum over the atoms from the gas": -0.38}, "gap_eV": {"r²SCAN+rVV10": 1.01, "HSE06-D3(BJ)": 1.72}, "dipole_e_Å": -1.27}, {"state": "the path's end", "is": "a minimum", "energy_eV": -4.87, "lengths_Å": {"O122–Si86": 1.63, "O123–Si93": 1.67, "O125–H110": 0.97, "O123–H117": 0.96, "Ru121–O123": 2.45, "Si86–H110": 4.61, "Si93–H117": 2.31}, "bonded_neighbours_Å": {"Si86": "O122 1.63, C74 1.87, C75 1.88, C83 1.88", "Si93": "O123 1.67, C74 1.86, C78 1.87, C81 1.87", "H110": "O125 0.97", "H117": "O123 0.96", "Ru121": "O124 1.64, O125 1.87, O122 1.88", "O122": "Si86 1.63, Ru121 1.88", "O123": "H117 0.96, Si93 1.67", "O125": "H110 0.97, Ru121 1.87"}, "bader_charges_e": {"Si86": 3.04, "Si93": 3.03, "H110": 0.56, "H117": 0.62, "Ru121": 1.59, "O122": -1.38, "O123": -1.43, "O125": -0.98, "sum over the atoms from the gas": -2.87}, "gap_eV": {"r²SCAN+rVV10": 1.59, "HSE06-D3(BJ)": 2.94}, "dipole_e_Å": -1.32}], "notes_on_the_results": {"doubts": ["The single point of the path's end has a force of 0.59 eV/Å, where the run that made its structure had 0.03."]}}], "rates": {"about": "Rates are by transition-state theory, from each named method's energies on r²SCAN+rVV10's structures, with a value for each temperature. The spread is the range of the methods' logarithms. rev-vdW-DF2 and optB88-vdW are close kin, so their agreement shows little. Gases are ideal, with their translation, rigid rotation, symmetry number and spin. Calculated vibrations are r²SCAN+rVV10's harmonic ones, of the whole molecule and of the surface's light atoms that it engages. A small imaginary one counts as real, and any under 50 cm⁻¹ is raised to that. Estimated vibrations come from a rule of ours, which turns a gas's rigid motions into soft vibrations and is fitted to calculated ones, so their prefactors are only typical ones. On 919 calculated states, most of them outside that fit, it misses the free energy's thermal part by 12% on average (about 13-fold in a rate at 280 °C), and by far more with bulky ligands, so it's shifted to match a like calculated state where there is one. Every site is taken to cover 0.2 nm², to match the calculated one, to ignore its neighbours and to trap each molecule that strikes it while it's empty. Desorption follows from that by detailed balance. “At once” marks a constant over kT/h, about 10¹³ s⁻¹, where this theory fails and no spread is given. A reaction's rate is how fast an unreacted site is converted for good, if that were its only reaction. A product can fall back until its by-product leaves, or until a further step uses it up, which is assumed to take a second. Only the time that a site spends unreacted is counted, unless a reaction's note says otherwise, so a rate can exceed that step's. The rate includes the wait for a molecule, so it can't exceed the collisions, and methods that all reach that limit may still differ on the barrier. Tunnelling, other conformers and a weakly bound molecule's free gliding are left out, so the spread isn't the whole error. These are single steps on an ideal face, and not rates of growth.", "celsius": [150, 250, 350, 450], "gas_pressure_Pa": 10, "log10_collisions_with_a_site_per_second": [4.3, 4.3, 4.2, 4.2], "the_whole_molecule": {"vibrations": "calculated", "entropy_of_adsorption_J_per_mol_K_at_250_C_and_1_bar": -129, "desorption": {"log10_rate_constant_per_second": {"r²SCAN+rVV10": [12.8, "at once", "at once", "at once"], "rev-vdW-DF2": ["at once", "at once", "at once", "at once"], "optB88-vdW": [12.2, 12.7, 13.0, "at once"], "HSE06-D3(BJ)": [11.4, 12.1, 12.5, 12.8]}}, "log10_share_of_sites_taken_if_it_did_not_react": {"r²SCAN+rVV10": [-8.5, -8.9, -9.2, -9.4], "rev-vdW-DF2": [-9.0, -9.3, -9.6, -9.7], "optB88-vdW": [-7.9, -8.4, -8.8, -9.0], "HSE06-D3(BJ)": [-7.1, -7.8, -8.3, -8.6], "spread": [1.9, 1.5, 1.3, 1.1]}}, "reactions": [{"equation": "Si–H* + RuO₄ → Si–(RuO₄·H)*", "vibrations": "calculated and estimated", "over_its_transition_state_from_the_bound_molecule": {"log10_prefactor_per_second_at_250_C": 12.0, "arrhenius_activation_energy_eV_at_250_C": {"r²SCAN+rVV10": 0.44, "rev-vdW-DF2": 0.4, "optB88-vdW": 0.43, "HSE06-D3(BJ)": 0.4}, "log10_rate_constant_per_second": {"r²SCAN+rVV10": [6.8, 7.8, 8.5, 9.0], "rev-vdW-DF2": [7.3, 8.2, 8.8, 9.3], "optB88-vdW": [6.9, 7.9, 8.5, 9.0], "HSE06-D3(BJ)": [7.3, 8.2, 8.8, 9.3], "spread": [0.5, 0.4, 0.3, 0.3]}}, "log10_reverse_rate_constant_per_second": {"r²SCAN+rVV10": [-22.9, -16.1, -11.5, -8.1], "rev-vdW-DF2": [-17.5, -11.7, -7.8, -4.9], "optB88-vdW": [-18.3, -12.4, -8.4, -5.4], "HSE06-D3(BJ)": [-31.3, -22.9, -17.1, -13.0], "spread": [13.8, 11.2, 9.3, 8.1]}, "log10_chance_that_a_colliding_molecule_reacts_before_it_leaves": {"r²SCAN+rVV10": [-6.0, -5.4, -5.0, -4.6], "rev-vdW-DF2": [-6.0, -5.4, -4.9, -4.6], "optB88-vdW": [-5.3, -4.8, -4.5, -4.2], "HSE06-D3(BJ)": [-4.1, -3.9, -3.7, -3.5], "spread": [1.9, 1.5, 1.3, 1.1]}, "log10_rate_per_site_per_second_if_it_were_the_only_reaction": {"r²SCAN+rVV10": [-1.7, -1.1, -0.7, -0.4], "rev-vdW-DF2": [-1.7, -1.1, -0.7, -0.4], "optB88-vdW": [-1.0, -0.6, -0.3, 0.0], "HSE06-D3(BJ)": [0.2, 0.4, 0.5, 0.7], "spread": [1.9, 1.5, 1.2, 1.1]}}, {"equation": "RuO₄ → RuO₃(H)* + O(H)*, with what it took from the face in brackets", "note": "Its path passes through a minimum at -3.00 eV in r²SCAN+rVV10, and its rate includes the wait there, with another state's vibrations standing in for that minimum's.", "vibrations": "calculated", "over_its_transition_state_from_the_bound_molecule": {"log10_prefactor_per_second_at_250_C": 12.0, "log10_rate_constant_per_second": {"r²SCAN+rVV10": [6.8, 7.8, 8.5, 9.0], "rev-vdW-DF2": [7.3, 8.2, 8.8, 9.3], "optB88-vdW": [6.9, 7.9, 8.5, 9.0], "HSE06-D3(BJ)": [7.3, 8.2, 8.8, 9.3], "spread": [0.5, 0.4, 0.3, 0.3]}}, "log10_rate_per_site_per_second_if_it_were_the_only_reaction": {"r²SCAN+rVV10": [-8.8, -4.8, -2.1, -0.6], "rev-vdW-DF2": [-7.1, -3.4, -1.1, -0.4], "optB88-vdW": [-8.5, -4.6, -1.9, -0.3], "HSE06-D3(BJ)": [-9.4, -5.3, -2.5, -0.5], "spread": [2.3, 1.9, 1.4, 0.3]}}]}, "notes_on_the_results": {"doubts": ["It ends on a hexagonally stacked bilayer, which is one of this polytype's two sorts of terrace."]}, "run_times": ["placing of the adsorbate's starts, by geometry alone: 2 s on 4 vCPUs (AMD EPYC).", "relaxations with a learned potential, and not DFT, 2 runs (125 atoms): 3 to 31 s each on one shared H100.", "anneals by molecular dynamics, and relaxations with a learned potential, and not DFT, 3 runs (125 atoms): 34 to 62 s each on one shared H100.", "search for poses with the learned potential PET-MAD-S 1.6.0 and D3 (125 atoms): 1,289 s on 16 vCPUs (Intel Xeon).", "r²SCAN+rVV10 relaxation, with the learned potential PET-MAD choosing the steps, 13 runs (120 to 125 atoms): 31 to 374 s each on 16 vCPUs (AMD EPYC, Intel Xeon).", "r²SCAN+rVV10 single point, with a search for lower electronic states, 18 runs (120 to 125 atoms): 49 to 443 s each on 16 vCPUs (AMD EPYC, Intel Xeon).", "r²SCAN+rVV10 relaxation of a molecule in the DFT code, with the learned potential PET-MAD choosing the steps (5 atoms): 27 s on 8 vCPUs (AMD EPYC).", "r²SCAN+rVV10 single point of a molecule in the DFT code, with a search for lower electronic states (5 atoms): 35 s on 8 vCPUs (AMD EPYC).", "search for the step's paths with the learned potential PET-MAD and D3(BJ) (125 atoms): 3,669 s on 16 vCPUs (AMD EPYC).", "first guesses at the step's saddles with the learned potential PET-MAD and D3(BJ) (125 atoms): 260 s on 16 vCPUs (Intel Xeon).", "searches for saddles and their ends with a learned potential, and not DFT, 3 runs (125 atoms): 24 to 122 s each on one shared H100.", "turning groups about their bonds, with no energies: 3 s on 4 vCPUs (Intel Xeon).", "checks of the proposed structures with the learned potential PET-MAD and D3(BJ) (125 atoms): 106 s on 8 vCPUs (AMD EPYC).", "r²SCAN+rVV10 search for saddles and their ends in the DFT code, with the learned potential PET-MAD choosing the steps, 2 runs (125 atoms): 2,092 to 2,179 s each on 32 vCPUs (Intel Xeon).", "rev-vdW-DF2 single point of a molecule in the DFT code, with a search for lower electronic states (5 atoms): 14 s on 8 vCPUs (AMD EPYC).", "optB88-vdW single point of a molecule in the DFT code, with a search for lower electronic states (5 atoms): 13 s on 8 vCPUs (AMD EPYC).", "HSE06-D3(BJ) single point of a molecule in the DFT code, with a search for lower electronic states (5 atoms): 16 s on 8 vCPUs (AMD EPYC).", "rev-vdW-DF2 single point, with a search for lower electronic states, 2 runs (120 to 125 atoms): 90 to 100 s each on 16 vCPUs (Intel Xeon).", "optB88-vdW single point, with a search for lower electronic states, 2 runs (120 to 125 atoms): 56 to 112 s each on 16 vCPUs (Intel Xeon).", "HSE06-D3(BJ) single point, with a search for lower electronic states, 2 runs (120 to 125 atoms): 258 to 377 s each on 16 vCPUs (Intel Xeon).", "rev-vdW-DF2 single points on 3 structures in the DFT code, with a search for lower electronic states (125 atoms): 315 s on 16 vCPUs (Intel Xeon).", "optB88-vdW single points on 3 structures in the DFT code, with a search for lower electronic states (125 atoms): 372 s on 16 vCPUs (Intel Xeon).", "HSE06-D3(BJ) single points on 3 structures in the DFT code, with a search for lower electronic states (125 atoms): 1,400 s on 16 vCPUs (Intel Xeon).", "rev-vdW-DF2 single points on 5 structures in the DFT code, with a search for lower electronic states (125 atoms): 212 s on 16 vCPUs (AMD EPYC).", "optB88-vdW single points on 5 structures in the DFT code, with a search for lower electronic states (125 atoms): 359 s on 16 vCPUs (Intel Xeon).", "HSE06-D3(BJ) single points on 5 structures in the DFT code, with a search for lower electronic states (125 atoms): 1,730 s on 16 vCPUs (Intel Xeon).", "r²SCAN+rVV10 force constants by finite differences in the DFT code, 7 runs (120 to 125 atoms): 62 to 1,144 s each on 16 vCPUs (Intel Xeon).", "r²SCAN+rVV10 force constants by finite differences in the DFT code (5 atoms): 96 s on 8 vCPUs (AMD EPYC).", "single points of a molecule or a capped cluster in HSE06-D3(BJ), ωB97M-V, r²SCAN+rVV10, in a triple-zeta basis, in the DFT code, 11 runs (5 to 29 atoms): 7 to 210 s each on 8 vCPUs (Intel Xeon).", "CCSD(T) of a molecule or a capped cluster in a triple-zeta basis, with MP2 in a quadruple-zeta one, in the DFT code, 2 runs (5 to 14 atoms): 57 to 342 s each on 8 vCPUs (Intel Xeon).", "CCSD(T) of a molecule or a capped cluster in a triple-zeta basis, with MP2 in a quadruple-zeta one, in the DFT code, 3 runs (19 atoms): 131 to 366 s each on 32 vCPUs (AMD EPYC, Intel Xeon)."]}